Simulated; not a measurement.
{"fragment": "Ru(acac)(CO)2", "formula": "RuC7H7O4", "abbreviations": {"acac": "acetylacetonate, C5H7O2"}, "face": "Ru(10-11)", "about": "Part of a network of reactions for the thermal atomic layer deposition of Ru on itself. The slab was cut from the crystal at rev-vdW-DF2's lattice (a = 2.711, c = 4.276 Å), and is 6.5 Å thick, with its lowest 50% of atoms held. In rev-vdW-DF2 its surface energy is 10% above that of the lowest face that was tried, (0001). In rev-vdW-DF2's tests of this slab with Cl, CO and an adatom, a finer k-mesh than the energies' moved an energy of adsorption by up to 0.02 eV (1.0%), a wider cell (where the site was the same) by 0.008 eV (0.4%), and more held layers by 0.09 eV (4.8%), where the percentages are of those energies' mean size.", "method": "Plane-wave PAW DFT. rev-vdW-DF2 made the structures and vibrations, from starts that learned potentials proposed, and r²SCAN+rVV10, optB88-vdW and RPBE are single points on those structures. optB88-vdW is close kin to rev-vdW-DF2, so their agreement shows little, and RPBE has no dispersion, so it binds large fragments too weakly. A star marks what is adsorbed. Each fragment is alone in its cell on a clean face, where a film that grows is crowded and rough. Energies are electronic, with no zero-point energy unless they say so. The slab is Ru96, with its lowest 48 atoms held, in a cell of 1.59 nm² by 25 Å, with a dipole correction. Its k-mesh is 2×2 shifted for structures and 2×2 shifted for energies, which are extrapolated from a Gaussian smearing of 0.2 eV. Each energy had a search for lower electronic states. rev-vdW-DF2's also tested for a magnet, and the other methods have spin only where it found one. Free molecules and solids were relaxed in rev-vdW-DF2 too, in cells and meshes of their own, and each method has one cutoff for them and the slab. Atoms count as bonded within 1.22 times the sum of their covalent radii plus 0.1 Å, and hollows of different stacking aren't told apart. Wavenumbers are with the slab held still, so by the reduced mass the stretch of a bond to one of its atoms is too low, by up to about half where that atom is much the lighter.", "search": "The learned potential PET-MAD relaxed 112 starts, which were made by docking it at random sites. It then tried 96 changes to the lowest. Another learned potential relaxed 144 more starts. DFT relaxed 4 of the proposed structures.", "known_errors": ["Against 9 binding energies of H, O and small molecules on Ru, Rh and Ir, derived from measurements, the mean absolute error was 0.33 eV (29% of the mean size) in rev-vdW-DF2, 0.49 (43%) in r²SCAN+rVV10, 0.33 (29%) in optB88-vdW and 0.29 (25%) in RPBE. In rev-vdW-DF2, all of them were too strong. RPBE's error is mostly that of NH₃ and two alkanes, which it binds too weakly or not at all. In rev-vdW-DF2, 7 differences between them of over 0.2 eV (0.61 on average) were 25% off, and 100% had the right sign. So rev-vdW-DF2 missed our pass mark (0.2 eV and 25%, with differences under 50% off and 85% right in sign). Trends between faces are barely tested. No measured case had a halogen, a precursor or a large ligand, or was on Mo or a compound.", "In all 26 whole reactions that were checked against tabulated enthalpies (of metal halides, carbonyls and RuO₄), all four methods put the way from the gaseous precursor to the film too far uphill, by a mean 1.6 to 1.9 eV a molecule (47% to 57% of the mean size). Their spread doesn't show this error, and how it's shared among the steps is unknown.", "A random 75 early fragments were searched again, about three times as hard and from another seed. In rev-vdW-DF2 that found a state over 0.1 eV lower (3% of a mean formation energy) in 6 of them, by at most 0.8 eV. The larger ones among them had had about 50 to 65 starts on PET-MAD, where later ones have 112."], "first_starts_that_became_something_else_on_PET-MAD": {"Ru(CH3C(O)CC(CH3)O)(CO)2* + H*": 2, "Ru(CH3C(O)CHC(CH3)(O)CO)(CO)*": 1, "Ru(CO)2* + acac*": 1, "RuH(CH3C(O)CC(CH3)O)(CO)2*": 1}, "formation_energy_eV": {"reaction": "Ru(solid) + 7 CH4(g) + 4 H2O(g) → Ru(acac)(CO)2* + 14.5 H2(g)", "rev-vdW-DF2": 5.6, "r²SCAN+rVV10": 6.22, "optB88-vdW": 5.3, "RPBE": 8.87, "range": "3.57 eV, 55% of their mean size (0.92 eV without RPBE)", "signs": "agree"}, "in_rev-vdW-DF2": {"bonded": "Ru to 4 Ru; H to 1 Ru; C to 1 Ru (×4); O to 1 Ru", "bonds_to_the_slab_Å": {"Ru1–Ru(s)": [2.6, 2.61, 2.77, 2.77], "H3–Ru(s)": [2.0], "C6–Ru(s)": [2.28], "O7–Ru(s)": [2.14], "C8–Ru(s)": [2.22], "C16–Ru(s)": [2.04], "C18–Ru(s)": [1.9]}, "own_bonds_Å": {"C2–C6": 1.51, "Ru1–O7": 2.08, "C6–O7": 1.38, "C6–C8": 1.45, "C8–C10": 1.44, "C10–C11": 1.5, "Ru1–O15": 2.06, "C10–O15": 1.27, "Ru1–C16": 2.01, "C16–O17": 1.18, "Ru1–C18": 2.27, "C18–O19": 1.18}, "bader_charge_e": -0.78, "bader_charges_e": {"Ru1": 0.7, "C2": -0.01, "C6": 0.43, "O7": -1.02, "C8": -0.13, "C10": 0.79, "C11": 0.0, "O15": -1.08, "C16": 0.73, "O17": -1.08, "C18": 0.74, "O19": -1.1}, "work_function_eV": {"clean": 5.2, "with_it": 4.88}, "d_band_centre_of_the_bonded_atoms_when_clean_eV": -1.37, "largest_move_of_a_slab_atom_Å": 0.14, "wavenumbers_cm-1": "45 60 66 74 88 100 106 117 150 163 189 209 237 243 256 262 294 312 330 372 384 409 416 425 437 449 485 553 569 648 792 835 901 955 976 987 1010 1107 1197 1224 1320 1338 1369 1387 1412 1423 1471 1494 1785 1825 2487 2930 2931 2990 3042 3049 3053", "poses_and_their_eV_above_it_on_the_structures_mesh": [["Ru to 4 Ru; H to 1 Ru; C to 1 Ru (×4); O to 1 Ru", 0.0], ["Ru to 4 Ru; C to 1 Ru (×4); O to 1 Ru (×2); H to 1 Ru; O to 2 Ru; C to 3 Ru", 0.04], ["Ru to 4 Ru; C to 1 Ru (×3); O to 1 Ru; C to 2 Ru", 0.09], ["Ru to 4 Ru; C to 1 Ru (×5); O to 1 Ru (×2)", 0.1]], "structure_Å": "Ru1 0.00 0.00 1.80; C2 1.13 -4.15 2.57; H3 0.46 -4.83 1.95; H4 0.53 -4.08 3.51; H5 2.07 -4.66 2.76; C6 1.33 -2.75 2.04; O7 0.14 -2.07 1.91; C8 2.57 -2.07 2.34; H9 3.39 -2.72 2.64; C10 2.69 -0.72 2.83; C11 3.99 -0.32 3.48; H12 3.97 -0.63 4.54; H13 4.11 0.77 3.44; H14 4.84 -0.82 3.00; O15 1.75 0.14 2.86; C16 -0.31 1.96 2.14; O17 -0.39 2.67 3.08; C18 -2.23 -0.32 2.02; O19 -2.50 -0.44 3.16; Ru(s) -0.15 -1.90 -0.21; Ru(s) 1.57 0.23 -0.27; Ru(s) -0.39 1.94 0.10; Ru(s) -2.20 -0.20 0.12; Ru(s) 0.70 -4.43 0.01; Ru(s) 2.49 -2.29 0.13"}, "run_times": ["a search for a fragment's poses with the learned potential PET-MAD (115 atoms): 897 s on 16 vCPUs (AMD EPYC).", "relaxations with a learned potential, and not DFT (115 atoms): 39 s on one shared H100.", "rev-vdW-DF2 relaxation of a slab, 5 runs (96 to 115 atoms): 107 to 637 s each on 16 vCPUs (AMD EPYC, Intel Xeon).", "rev-vdW-DF2 single point on a slab, with a search for lower electronic states, 4 runs (96 to 115 atoms): 45 to 915 s each on 16 vCPUs (AMD EPYC, Intel Xeon).", "r²SCAN+rVV10 single point on a slab, with a search for lower electronic states, 2 runs (96 to 115 atoms): 415 to 422 s each on 16 vCPUs (AMD EPYC, Intel Xeon).", "optB88-vdW single point on a slab, with a search for lower electronic states, 2 runs (96 to 115 atoms): 58 to 83 s each on 16 vCPUs (AMD EPYC).", "RPBE single point on a slab, with a search for lower electronic states, 2 runs (96 to 115 atoms): 39 to 60 s each on 16 vCPUs (AMD EPYC).", "rev-vdW-DF2 force constants of an adsorbate by finite differences in the DFT code, 4 runs (115 atoms): 947 to 2,338 s each on 16 vCPUs (AMD EPYC, Intel Xeon)."]}